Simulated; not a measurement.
{"formula": "Lu3TlC", "space_group": "Pm-3m", "property": "Seebeck coefficient against doping and temperature", "of": {"carriers": "electrons"}, "method": {"name": "Boltzmann equation at a constant relaxation time, on r²SCAN's bands with spin–orbit coupling", "program": "The DFT code and BoltzTraP2 26.3.1", "known_error": "In our tests on six undoped semimetals at 300 K, it had the wrong sign in four, and missed the measured coefficients by 9 to 177 μV/K. In later tests with the DFT code on ScAs and WSi₂, whose bands overlap by over 1 eV, it had the right signs, and missed their small coefficients by up to 7 μV/K. Our only test on a doped crystal whose bands overlap by over 0.1 eV in r²SCAN was Cu₃SbSe₄, which is really a semiconductor, and there it missed measured coefficients by up to 340 μV/K."}, "notes": ["BoltzTraP2 interpolated the bands from 177 k-points that symmetry leaves distinct, and misses further points near the edges by about 1 meV.", "Each mass is that of one parabolic band with as many electrons and the same conductivity or Seebeck coefficient. Those are of the electrons alone, and count the undoped crystal's own among them.", "While one sign of carrier conducts, the coefficient depends on how the relaxation time changes with energy, and not on its length. The second set of values has scattering in proportion to the density of states, which in doped crystals missed measurements by more, nearly always falling short, and sometimes had the wrong sign. Among undoped semimetals it had the measured sign in CoSi, NbP, NbAs, TaAs and ScAs, but on r²SCAN's bands not in Fe₂VAl.", "Doping only moves the Fermi level in the static crystal's bands, which is crude at 10²¹ per cm³. Phonon drag and polarons are left out, and whether the crystal can be so doped or so heated isn't calculated."], "caution": "Some of these results are doubtful; see the notes after them.", "structure": {"cell": {"a": 4.75}, "sites": [["Lu", "3c", 0, 0.5, 0.5], ["Tl", "1a", 0, 0, 0], ["C", "1b", 0.5, 0.5, 0.5]], "relaxed_in": "r²SCAN", "starting_structure": "a calculated one from the Materials Project"}, "values": {"net_doping_per_cm3": [1e+18, 1e+19, 1e+20, 1e+21], "seebeck_coefficient_microvolt_per_K": {"300 K": [-64, -68, -72, -29], "600 K": [-51, -55, -75, -57], "900 K": [-37, -39, -59, -83]}, "seebeck_coefficient_with_scattering_by_density_of_states_microvolt_per_K": {"300 K": [23, 23, 4, -3], "600 K": [-6, -5, -5, -12], "900 K": [-20, -20, -19, -19]}, "conductivity_over_relaxation_time_1e18_per_ohm_m_s": {"300 K": [9.3, 9.7, 14, 40], "600 K": [12, 13, 15, 40], "900 K": [17, 17, 19, 40]}, "undoped_seebeck_coefficient_microvolt_per_K": {"300 K": -64, "600 K": -51, "900 K": -37}, "undoped_seebeck_coefficient_with_scattering_by_density_of_states_microvolt_per_K": {"300 K": 23, "600 K": -6, "900 K": -20}, "undoped_conductivity_over_relaxation_time_1e18_per_ohm_m_s": {"300 K": 9.3, "600 K": 12, "900 K": 17}, "undoped_carriers_of_each_sign_per_cm3": {"300 K": 5e+19, "600 K": 9.5e+19, "900 K": 1.8e+20}, "fermi_level_above_the_conduction_band_bottom_eV": {"300 K": [0.06, 0.06, 0.1, 0.29], "600 K": [0.04, 0.05, 0.08, 0.28], "900 K": [0.04, 0.05, 0.07, 0.27]}, "conductivity_mass_in_electron_masses": {"300 K": [0.28, 0.29, 0.32, 0.7], "600 K": [0.39, 0.4, 0.42, 0.71], "900 K": [0.51, 0.51, 0.53, 0.73]}, "seebeck_mass_in_electron_masses": {"300 K": [1.0, 1.0, 1.1, 0.99], "600 K": [0.97, 0.97, 0.96, 1.0], "900 K": [0.99, 0.99, 0.99, 1.1]}, "highest_power_factor_over_relaxation_time_1e10_W_per_m_K2_s": {"300 K": 7.5, "600 K": 13, "900 K": 28}, "doping_at_that_power_factor_per_cm3": {"300 K": 1e+20, "600 K": 1e+21, "900 K": 1e+21}, "seebeck_coefficient_at_that_power_factor_microvolt_per_K": {"300 K": -71, "600 K": -57, "900 K": -83}, "overlap_of_these_bands_eV": 0.22}, "ground_state": {"method": "r²SCAN", "program": "dft", "energy_above_hull_meV_per_atom": 0, "magnetic_order": "none"}, "notes_on_the_results": {"notes": ["The undoped crystal's own electrons and holes change the coefficient by 10 μV/K or more up to 10²⁰ per cm³ at 300 K, up to 10²⁰ at 600 K and up to 10²¹ at 900 K, and the second set's often at heavier doping and lower temperature too. Those values hang on the overlap, and on giving electrons and holes the same relaxation time. r²SCAN can close a real gap. HSE06 gives these bands no gap.", "The bands have an overlap of 0.22 eV, against an overlap of 0.32 eV without spin–orbit coupling. A narrow gap or an overlap can change much with the method, and these results with it.", "Within 0.3 eV of their bottom, the conduction bands have minima at a point near k = (0.19, 0, 0) (6 valleys) and at Γ (one valley, 0.24 eV higher). Here k is in the reciprocal axes of the conventional cell. Valleys with a barrier of under 15 meV between them count as one.", "If the real crystal has a gap, even HSE06 may leave it too narrow or closed, since the structure was relaxed without one, which can move the bonds that set it.", "The undoped values hang on the overlap, and the coefficient above all on the assumption that electrons and holes have the same relaxation time. At 300 K the two sets disagree even in its sign, so the bands alone don't settle it.", "The highest power factor is sought among the dopings of 10¹⁷ to 10²¹ per cm³ that give the coefficient the carriers' own sign, and leave the Fermi level within 0.5 eV of the overlap. At 600 and 900 K it is still rising at one of those limits. At 300, 600 and 900 K its coefficient is under 100 μV/K in size, so the carriers' own conduction of heat would leave a poor thermoelectric."]}, "run_times": {"this_property": ["r²SCAN+SOC single point with band energies (5 atoms, 500 k-points, bands at 28 k-points): 21 s on 4 vCPUs (Intel Xeon).", "r²SCAN+SOC single point with band energies, 3 runs (5 atoms, 500 k-points): from 8 s (bands at 55 k-points) to 11 s (bands at 51 k-points) on 16 vCPUs (AMD EPYC), summing to 30 s.", "BoltzTraP2, band interpolation and Boltzmann transport (5 atoms, 9 bands, 177 irreducible k-points): 10 s on 4 vCPUs (Intel Xeon).", "BoltzTraP2, band interpolation and search for valleys (5 atoms, 9 bands, 177 irreducible k-points): 10 s on 4 vCPUs (Intel Xeon).", "Together these used 11 vCPU-minutes."]}}